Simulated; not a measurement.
{"formula": "TbAg2Si2", "space_group": "I4/mmm", "property": "electric field gradients and quadrupole couplings", "method": {"name": "r²SCAN", "program": "our DFT code", "known_error": "In our tests on 74 crystals, 83 quadrupole couplings of various elements lay typically 10% from the measured ones, and within 25% four times in five, though small ones can be far off."}, "notes": ["The gradients are for atoms at rest. Vzz is the tensor's principal value of largest size.", "In our tests on five metals of lanthanides with 4f in the core, each relaxed in both codes, our DFT code's and VASP's gradients at atoms other than the lanthanide and Pt differed by up to a quarter, and small ones and their asymmetries by more.", "The remaining notes are on the crystal's structure and ground state.", "Tb is calculated as trivalent, with its 4f electrons held in the core, so their moment and levels are left out. Its PAW file is pslibrary's, regenerated with an added f projector that was set by agreement with VASP."], "caution": "Some of these results are doubtful; see the notes after them.", "values": {"sites": {"Tb": {"Vzz_1e21_V_per_m2": null}, "Ag": {"Vzz_1e21_V_per_m2": -3.66, "asymmetry": 0.0, "Vzz_axis": "along c"}, "Si": {"Vzz_1e21_V_per_m2": 0.56, "asymmetry": 0.0}}}, "structure": {"cell": {"a": 4.141, "c": 10.711}, "sites": [["Tb", "2a", 0, 0, 0], ["Ag", "4d", 0, 0.5, 0.25], ["Si", "4e", 0, 0, 0.3934]], "relaxed_in": "r²SCAN", "starting_structure": "a measured one from the Crystallography Open Database"}, "ground_state": {"method": "r²SCAN", "program": "our DFT code", "energy_above_hull_meV_per_atom": 0, "magnetic_order_without_4f_moments": "none"}, "notes_on_the_results": {"notes": ["In 10²¹ V/m², Vzz comes out as +4.32 (asymmetry 0.00) at Tb. That isn't given as a value, since the 4f electrons are frozen as a round shell, which leaves out their own gradient.", "By Löwdin's projections, Ag's d orbitals hold 9.73 electrons, and dxy + dx²−y² − (dxz + dyz)/2 − dz² is +0.03, with z along the axis of Vzz. These counts move charge from anions to cations, so they compare only between sites with like neighbours, and to about 0.03 electron. A positive imbalance makes Vzz more positive, but uneven p orbitals, which aren't counted, often outweigh it.", "At Si, a coarser mesh of k-points may change the gradient by up to a quarter, or by 0.04 × 10²¹ V/m² where it is small."]}, "run_times": {"this_property": ["Our DFT code, r²SCAN single point with electric field gradients, 2 runs (5 atoms): 10 s (2,025 k-points) and 21 s (4,608 k-points) on 4 vCPUs (AMD EPYC).", "Our DFT code, r²SCAN single point (5 atoms, 972 k-points): 7 s on 4 vCPUs (AMD EPYC).", "Together these used 2.5 vCPU-minutes."]}}